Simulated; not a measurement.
{"series": "Al(dmap)(CH3)2* → Al(dmap)(CH3)* + CH3* (dmap is 1-dimethylamino-2-propoxide, C5H12NO) on θ-CuAl₂(001)", "what_changes": "the layer that covers the face", "about": "These values are gathered from the members' own records, and the series may have further members that aren't given here. A pair of members is compared in the methods that have both. The methods disagree on it if two put it in opposite orders, each by more than any stated margin, and it's otherwise too close to tell if one is within that margin. Signs are counted likewise. A percentage is null where the mean size is within the margin. Agreement between methods doesn't show that they're right.", "quantities": [{"quantity": "the top above the free molecule, in eV", "methods_and_checks": ["Plane-wave PAW DFT. rev-vdW-DF2 made the structures and vibrations, from starts that learned potentials proposed, and r²SCAN+rVV10, optB88-vdW and RPBE are single points on those structures. optB88-vdW is close kin to rev-vdW-DF2, so their agreement shows little. RPBE has no dispersion, so it binds large fragments too weakly, to the slab and to each other. A star marks what is adsorbed. Energies are electronic, with no zero-point energy unless they say so. PET-MAD ran with D3 dispersion. A covered cell keeps its whole layer, and no barrier to getting through that is counted. Against 15 barriers of small molecules on Ru, Rh, Ir and NiAl, derived from measurements (three are those of functionals that match molecular beams, one of them RPBE), the mean absolute error was 0.41 eV (46% of the mean size) in rev-vdW-DF2, 0.50 (55%) in r²SCAN+rVV10, 0.35 (39%) in optB88-vdW and 0.16 (18%) in RPBE. On average rev-vdW-DF2 put the 7 from the gas 0.56 eV (77%) too low, the 5 splittings on the surface 0.29 eV (31%) too low and the 3 recombinations 0.28 eV (22%) too high. In rev-vdW-DF2, 29 differences between them of over 0.2 eV (0.87 on average) were 58% off, and 86% had the right sign. So rev-vdW-DF2 missed our pass mark (0.2 eV and 25%, with differences under 50% off and 85% right in sign). RPBE met it. Trends between faces are barely tested. No measured case had a halogen, a precursor or a large ligand, or was on Mo or a silicide. That check is of clean faces. Among spectators only two values were checked, water's binding among O on Ru and CO's barrier to burning among O on Rh (with 0.44 of a layer, against the measured 0.5), and the mean absolute error was 0.18 eV (20% of the mean size) in rev-vdW-DF2, 0.33 (37%) in r²SCAN+rVV10, 0.18 (21%) in optB88-vdW and 0.27 (30%) in RPBE. These are too few for a pass."], "members": [{"member": "none", "rev-vdW-DF2": -1.32, "r²SCAN+rVV10": -1.49, "optB88-vdW": -1.38, "RPBE": 0.27}, {"member": "dmap*, 6 in the cell, or 3.3 a nm² (dmap is 1-dimethylamino-2-propoxide, C5H12NO)", "note": "Its own record lists doubts. ", "rev-vdW-DF2": 1.7, "r²SCAN+rVV10": 1.41, "optB88-vdW": 1.41, "RPBE": 3.97}], "agreement": {"margin": 0.05, "all methods but RPBE": {"on_each_member's_sign": {"agree": 2, "disagree": 0}, "on_each_pair's_order": {"agree": 1, "disagree": 0}}, "all methods": {"on_each_member's_sign": {"agree": 1, "disagree": 1}, "on_each_pair's_order": {"agree": 1, "disagree": 0}}, "r²SCAN+rVV10 against rev-vdW-DF2": {"on_each_member's_sign": {"agree": 2, "disagree": 0}, "on_each_pair's_order": {"agree": 1, "disagree": 0}, "mean_difference": -0.23, "mean_absolute_difference_as_percent_of_the_mean_size": 15.2, "mean_absolute_difference_in_changes_between_members_as_percent_of_their_mean_size": 4.0}, "optB88-vdW against rev-vdW-DF2": {"on_each_member's_sign": {"agree": 2, "disagree": 0}, "on_each_pair's_order": {"agree": 1, "disagree": 0}, "mean_difference": -0.175, "mean_absolute_difference_as_percent_of_the_mean_size": 11.6, "mean_absolute_difference_in_changes_between_members_as_percent_of_their_mean_size": 7.6}, "RPBE against rev-vdW-DF2": {"on_each_member's_sign": {"agree": 1, "disagree": 1}, "on_each_pair's_order": {"agree": 1, "disagree": 0}, "mean_difference": 1.93, "mean_absolute_difference_as_percent_of_the_mean_size": 127.8, "mean_absolute_difference_in_changes_between_members_as_percent_of_their_mean_size": 22.5}}}]}